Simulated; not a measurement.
{"material": "amorphous SiO₂/largely crystalline HfO₂ with an oxide layer of 50% Ba and 50% In", "family": "dipole layers between amorphous silica and largely crystalline hafnia", "design": {"dopant": "In", "codopant": "Ba", "share": 50}, "added_cations_1e14_per_cm2": {"Ba": 3.63, "In": 3.63}, "method": "Learned potentials made this structure. NEP89 quenched the two films, and PET-MAD relaxed them, and then, with every mass set to 25 u, melted the middle of the stack at 5000 K, held it at 3200 K for 4.5 ps, cooled it to 1400 K in 9 ps and then to 100 K, and relaxed it. r²SCAN at 500 eV (PAW, Γ point, dipole correction) then relaxed it for up to 12 steps, towards 0.12 eV/Å. Atoms tagged 0 stayed where the potentials put them, and those tagged 2 moved as one body. The undoped stacks' and crystalline oxides' values were calculated beforehand in the DFT code, with the same PAW files. A threshold shift is the vacuum step of a blank, which is the same stack with a layer of HfO₂, less this stack's.", "check_against_measurements": "This method missed its check: for six elements, differences between mean shifts were 0.32 V off, where 0.25 was allowed and predicting no change gives 0.44. That supports a large change's direction, and not its size. The other quantities are unchecked. No measured shift was compared for Ba. No measured shift was compared for In.", "limits": "There is no silicon channel, gate metal or fixed charge, and the layer was put at the interface by hand. The potentials have no explicit long-range electrostatics. PET-MAD's energies favour large dipoles more than r²SCAN's do, so it probably exaggerates differences between layers. The slab's free faces can set its gap. The melt's height is fixed by an assumed volume for each oxide, which the added thickness mostly repeats.", "note": "This is one small glass. Its step scatters from glass to glass by 0.6 to 1.2 V, depending on the layer, so only the mean of many is a prediction. A state's shares are as the DFT code divides it among the atoms, and another division would give other shares.", "zero_of_the_shifts": "The blank only adds HfO₂ to HfO₂, which should shift nothing, yet its vacuum step lies 0.26 ± 0.05 V from that of the stack with no layer, for an unknown cause. So the zero of these shifts is unsure by about that much, and those from the blank were mostly more negative than the measured ones.", "threshold_shift_of_all_cells_V": {"mean": -0.942, "standard_error": 0.076, "cells": 127, "mean_from_the_stack_with_no_layer": -0.672}, "r2SCAN": {"vacuum_step_hafnia_less_silica_eV": -0.558, "slab_gap_eV": 3.39, "highest_filled_state_shares": {"Si": 0.0, "O": 0.94, "Hf": 0.03, "Ba": 0.01, "In": 0.01}, "lowest_empty_state_shares": {"Si": 0.04, "O": 0.55, "Hf": 0.05, "Ba": 0.06, "In": 0.29}, "threshold_shift_V": -1.374, "largest_force_left_eV_per_angstrom": 0.08, "dopants": {"Ba": {"effective_coordination_number": 5.03, "oxygen_bond_angstrom": 2.696, "share_of_its_oxygens_on_Si": 0.5, "share_of_its_oxygens_on_Hf": 0.6}, "In": {"effective_coordination_number": 4.74, "oxygen_bond_angstrom": 2.122, "share_of_its_oxygens_on_Si": 0.38, "share_of_its_oxygens_on_Hf": 0.56}}, "Si_O_Si_bridges": 42, "oxygens_on_one_Si": 11, "O_O_bonds": 0}, "structure_from_the_learned_potentials": {"cell_angstrom": [10.5, 10.5, 29.0], "elements": "Si O O O O Si Si O O O Si O Si O O Si Si O Si Si O O O O O O O Si O O Si O O O O O O O Si O Si Si O O Si O Si O O O O Si O O O O Si O O O Si O O Si O O Si O O Si Si Si O Hf Hf O O O O O O O O Hf O Hf O O O O O Hf O Hf O Hf O O O O O Hf Hf O O Hf Hf O O O O O Hf Hf O O O O Hf Hf O O O O Hf Hf O O O O Hf Hf O O Hf Hf O Hf Hf O O O Hf O O Ba O In In In O In Ba O Ba O O O O O O Ba", "tags": "000001011011011100101010101100101100001101100101011011011110000110100100221222121111112221212121122121112212111222111122122112111222222112212211111111111111111111", "positions_angstrom": [[2.89, 8.423, 5.597], [7.888, 6.806, 5.945], [8.286, 2.009, 6.923], [9.665, 8.575, 5.449], [4.387, 8.602, 5.022], [5.52, 1.948, 11.925], [6.776, 9.222, 8.478], [4.117, 3.447, 9.557], [10.454, 8.956, 17.907], [8.072, 8.752, 7.615], [10.076, 10.097, 12.125], [1.841, 6.918, 12.054], [1.938, 3.24, 6.664], [7.142, 10.14, 9.781], [10.01, 5.968, 12.975], [8.923, 5.874, 9.704], [1.843, 8.073, 8.138], [3.144, 2.26, 6.184], [0.199, 6.942, 11.932], [1.388, 6.0, 6.139], [6.053, 2.133, 10.389], [4.971, 0.527, 5.432], [2.535, 9.808, 11.963], [1.742, 9.541, 5.24], [6.134, 3.095, 12.869], [8.966, 5.626, 8.133], [10.2, 6.579, 10.346], [10.336, 7.578, 17.023], [0.643, 9.047, 7.597], [0.4, 2.81, 6.36], [0.857, 1.114, 9.688], [2.182, 4.626, 5.901], [2.234, 0.274, 9.415], [3.911, 2.06, 12.244], [7.006, 9.18, 5.187], [5.868, 2.868, 5.876], [1.496, 6.551, 7.67], [10.315, 5.756, 5.841], [2.79, 9.58, 10.402], [6.23, 7.804, 9.188], [8.16, 8.385, 6.02], [7.021, 9.936, 11.442], [8.439, 10.143, 12.179], [10.125, 0.452, 5.969], [8.85, 5.644, 6.51], [1.478, 2.461, 10.419], [0.329, 9.528, 6.059], [2.075, 8.248, 9.713], [4.987, 1.571, 7.935], [7.76, 5.381, 10.563], [4.376, 9.308, 10.17], [9.874, 1.693, 6.941], [10.462, 0.285, 10.723], [6.359, 8.426, 11.676], [2.157, 7.042, 5.162], [5.176, 7.64, 15.934], [5.282, 7.99, 10.486], [2.349, 4.928, 10.56], [10.365, 8.509, 12.171], [5.635, 9.435, 7.352], [4.702, 1.822, 6.343], [6.578, 3.609, 8.238], [3.113, 8.473, 7.214], [3.069, 5.935, 11.608], [10.43, 6.39, 18.16], [1.97, 3.516, 8.249], [2.518, 3.555, 9.748], [10.328, 1.296, 8.426], [8.047, 4.34, 6.046], [5.45, 2.706, 9.027], [7.188, 3.207, 6.768], [5.518, 9.542, 5.738], [3.435, 2.1, 22.151], [10.434, 0.629, 23.544], [10.157, 5.001, 19.852], [6.93, 2.099, 22.155], [5.179, 4.587, 23.921], [5.185, 7.028, 23.971], [5.131, 9.009, 20.379], [5.186, 9.836, 23.917], [1.307, 1.459, 16.873], [6.879, 3.615, 18.384], [8.477, 5.978, 19.958], [1.941, 7.052, 18.536], [6.542, 8.355, 18.286], [1.216, 2.205, 18.732], [10.431, 4.627, 21.964], [10.429, 7.351, 22.158], [10.44, 9.878, 21.959], [5.231, 2.334, 16.074], [1.687, 9.833, 23.915], [5.033, 6.916, 17.831], [3.432, 4.628, 21.965], [3.444, 4.412, 19.703], [10.432, 2.102, 22.157], [6.784, 4.915, 19.893], [3.324, 5.731, 17.935], [3.433, 7.348, 22.161], [8.68, 4.587, 23.919], [9.911, 0.982, 19.028], [6.937, 7.346, 22.152], [3.486, 9.851, 19.555], [6.985, 9.495, 19.815], [9.201, 7.56, 15.911], [1.687, 1.775, 23.967], [3.435, 0.629, 23.542], [3.266, 1.622, 16.412], [8.678, 7.031, 23.978], [5.509, 4.852, 15.074], [2.614, 2.742, 14.698], [1.82, 0.509, 19.704], [3.439, 9.873, 21.96], [6.933, 5.881, 23.548], [8.681, 3.217, 22.446], [1.674, 5.747, 19.971], [8.03, 2.104, 16.683], [3.497, 8.335, 18.259], [8.652, 3.434, 20.369], [6.932, 0.631, 23.546], [8.682, 8.467, 22.443], [3.007, 3.033, 18.161], [1.68, 4.583, 23.919], [8.686, 9.84, 23.911], [5.113, 5.992, 19.716], [6.796, 4.023, 16.299], [1.682, 8.464, 22.443], [10.193, 3.579, 18.33], [1.716, 8.517, 20.148], [4.227, 0.423, 17.972], [5.18, 1.78, 23.974], [5.182, 3.219, 22.446], [5.186, 8.465, 22.444], [1.676, 7.026, 23.973], [6.933, 9.877, 21.963], [10.428, 5.879, 23.549], [8.413, 2.322, 18.645], [1.698, 3.323, 20.362], [1.683, 3.217, 22.444], [3.43, 5.879, 23.551], [8.318, 4.496, 15.195], [8.68, 1.78, 23.973], [6.934, 4.624, 21.964], [0.077, 9.772, 19.797], [8.806, 8.86, 20.303], [0.285, 0.425, 13.333], [7.246, 5.506, 13.069], [6.006, 0.422, 12.206], [6.216, 0.705, 16.92], [2.42, 0.968, 13.288], [7.211, 7.905, 16.302], [1.331, 7.355, 16.392], [4.343, 3.636, 13.949], [9.751, 0.246, 15.752], [7.098, 0.733, 18.938], [3.213, 8.099, 14.509], [6.714, 5.864, 17.341], [7.344, 9.902, 15.871], [3.62, 5.332, 12.967], [5.124, 3.496, 20.37], [4.342, 6.76, 10.938], [3.148, 0.1, 15.056], [0.218, 4.727, 15.182]]}, "structure_after_r2SCAN": {"cell_angstrom": [10.5, 10.5, 29.0], "elements": "Si O O O O Si Si O O O Si O Si O O Si Si O Si Si O O O O O O O Si O O Si O O O O O O O Si O Si Si O O Si O Si O O O O Si O O O O Si O O O Si O O Si O O Si O O Si Si Si O Hf Hf O O O O O O O O Hf O Hf O O O O O Hf O Hf O Hf O O O O O Hf Hf O O Hf Hf O O O O O Hf Hf O O O O Hf Hf O O O O Hf Hf O O O O Hf Hf O O Hf Hf O Hf Hf O O O Hf O O Ba O In In In O In Ba O Ba O O O O O O Ba", "tags": "000001011011011100101010101100101100001101100101011011011110000110100100221222121111112221212121122121112212111222111122122112111222222112212211111111111111111111", "positions_angstrom": [[2.89, 8.423, 5.597], [7.888, 6.806, 5.945], [8.286, 2.009, 6.923], [9.665, 8.575, 5.449], [4.387, 8.602, 5.022], [5.512, 1.936, 11.911], [6.776, 9.222, 8.478], [4.116, 3.446, 9.555], [10.108, 8.767, 17.711], [8.072, 8.752, 7.615], [10.045, 10.071, 12.089], [1.807, 6.962, 11.935], [1.938, 3.24, 6.664], [7.134, 10.132, 9.775], [10.049, 5.905, 12.939], [8.88, 5.877, 9.696], [1.843, 8.073, 8.138], [3.144, 2.26, 6.184], [0.168, 6.93, 11.914], [1.388, 6.0, 6.139], [6.066, 2.12, 10.376], [4.971, 0.527, 5.432], [2.46, 9.859, 11.905], [1.742, 9.541, 5.24], [6.126, 3.057, 12.87], [8.966, 5.626, 8.133], [10.114, 6.654, 10.335], [9.792, 7.488, 16.693], [0.643, 9.047, 7.597], [0.4, 2.81, 6.36], [0.857, 1.083, 9.672], [2.182, 4.626, 5.901], [2.243, 0.276, 9.356], [3.895, 2.065, 12.167], [7.006, 9.18, 5.187], [5.868, 2.868, 5.876], [1.496, 6.551, 7.67], [10.315, 5.756, 5.841], [2.78, 9.592, 10.367], [6.213, 7.8, 9.168], [8.16, 8.385, 6.02], [6.987, 9.916, 11.428], [8.41, 10.12, 12.155], [10.125, 0.452, 5.969], [8.85, 5.644, 6.51], [1.476, 2.427, 10.42], [0.329, 9.528, 6.059], [2.066, 8.258, 9.701], [4.987, 1.571, 7.935], [7.732, 5.311, 10.524], [4.364, 9.295, 10.176], [9.874, 1.693, 6.941], [10.461, 0.208, 10.67], [6.347, 8.398, 11.649], [2.157, 7.042, 5.162], [4.648, 7.531, 15.719], [5.261, 7.964, 10.468], [2.303, 4.929, 10.498], [10.332, 8.488, 12.235], [5.635, 9.435, 7.352], [4.702, 1.822, 6.343], [6.578, 3.609, 8.238], [3.113, 8.473, 7.214], [3.016, 5.933, 11.554], [9.887, 6.241, 17.758], [1.97, 3.516, 8.249], [2.514, 3.533, 9.747], [10.328, 1.296, 8.426], [8.047, 4.34, 6.046], [5.453, 2.705, 9.03], [7.188, 3.207, 6.768], [5.518, 9.542, 5.738], [2.889, 2.112, 21.867], [9.888, 0.641, 23.26], [9.645, 4.97, 19.568], [6.385, 2.111, 21.871], [4.634, 4.598, 23.636], [4.64, 7.04, 23.687], [4.591, 8.977, 20.086], [4.641, 9.848, 23.633], [0.861, 1.57, 16.526], [6.379, 3.498, 18.181], [7.971, 5.939, 19.698], [1.347, 7.127, 18.263], [6.017, 8.408, 17.98], [0.717, 2.192, 18.45], [9.886, 4.639, 21.68], [9.883, 7.362, 21.874], [9.894, 9.89, 21.675], [4.806, 2.508, 15.859], [1.141, 9.845, 23.631], [4.49, 6.948, 17.656], [2.886, 4.64, 21.681], [2.897, 4.478, 19.453], [9.887, 2.114, 21.873], [6.24, 4.921, 19.566], [2.758, 5.792, 17.677], [2.887, 7.36, 21.877], [8.135, 4.599, 23.635], [9.439, 0.883, 18.587], [6.391, 7.358, 21.868], [2.966, 9.876, 19.306], [6.451, 9.492, 19.546], [8.607, 7.741, 15.67], [1.141, 1.787, 23.683], [2.89, 0.641, 23.258], [2.86, 1.724, 16.233], [8.133, 7.043, 23.694], [5.485, 4.965, 14.795], [2.369, 2.842, 14.469], [1.293, 0.519, 19.443], [2.893, 9.885, 21.676], [6.387, 5.892, 23.264], [8.135, 3.229, 22.162], [1.093, 5.818, 19.693], [7.579, 2.109, 16.429], [2.927, 8.394, 17.966], [8.168, 3.393, 20.098], [6.386, 0.643, 23.262], [8.136, 8.478, 22.159], [2.48, 3.106, 17.892], [1.134, 4.595, 23.635], [8.141, 9.852, 23.627], [4.535, 6.013, 19.518], [6.563, 4.114, 16.165], [1.136, 8.476, 22.159], [9.697, 3.524, 18.054], [1.205, 8.539, 19.907], [3.766, 0.508, 17.781], [4.635, 1.792, 23.69], [4.636, 3.231, 22.162], [4.64, 8.477, 22.16], [1.131, 7.037, 23.689], [6.388, 9.888, 21.678], [9.882, 5.891, 23.265], [7.952, 2.279, 18.412], [1.132, 3.359, 20.063], [1.138, 3.229, 22.16], [2.884, 5.89, 23.267], [8.214, 4.611, 15.293], [8.135, 1.791, 23.689], [6.388, 4.636, 21.68], [-0.436, 9.752, 19.535], [8.274, 8.877, 20.008], [0.202, 0.442, 13.28], [7.33, 5.51, 13.049], [5.975, 0.4, 12.186], [5.737, 0.81, 16.667], [2.293, 1.068, 13.161], [6.609, 8.017, 15.988], [0.766, 7.281, 16.018], [4.251, 3.637, 13.866], [9.238, 0.263, 15.525], [6.625, 0.709, 18.678], [2.687, 8.193, 14.365], [6.156, 5.808, 17.353], [6.757, 9.994, 15.538], [3.469, 5.305, 12.918], [4.555, 3.515, 20.073], [4.316, 6.73, 10.891], [2.958, 0.179, 14.933], [0.189, 4.566, 15.269]]}, "run_times": ["melt and quench of 2 cells with the learned potential PET-MAD, 64 runs (162 atoms): 2,210 to 11,181 s each on 4 vCPUs (AMD EPYC, Intel Xeon).", "r²SCAN relaxation, 127 runs (162 atoms): 112 to 1,257 s each on 16 vCPUs (AMD EPYC, Intel Xeon).", "HSE06 single point, 4 runs (162 atoms): 539 to 985 s each on 16 vCPUs (AMD EPYC, Intel Xeon)."]}